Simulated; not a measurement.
{"formula": "BiIn4SnSe8", "space_group": "R3m", "property": "optical response and colour of a metal", "method": {"name": "r²SCAN+rVV10", "program": "dft", "known_error": "In our tests on 21 metals, its reflectance near 633 nm missed the measured one by 4 percentage points in the median, but by 19 to 28 in copper, TiN and AuAl₂, and in an earlier test by 38 in VN."}, "notes": ["The spectrum is that of independent particles, without local fields or spin–orbit coupling. The free electrons' damping isn't calculated, but taken as 0.1 eV. The transitions between bands are smeared by 0.1 eV, and their lifetimes, which would smooth peaks and dips, are left out.", "A reflectance is a flat surface's at normal incidence, and the colour is that of its mirror reflection in daylight. They and ε are means over polarisations. The film is free-standing and has that mean ε, and the sunlight is AM1.5G. The sphere is far smaller than the wavelength, and a value for a range is a mean over photon energy. The dip is the lowest clear local minimum from 390 to 750 nm, and its place is only rough.", "The lowest plasmon is taken as the first energy at which ε₁ rises through zero with an ε₂ under 2, or under 5 if that zero is sharp. The strongest peak of energy loss can lie far higher. Over 8 eV ε₁ often grazes zero, so the plasmon can be many eV wide, and another zero could have counted. Its energy hasn't been tested against measurement."], "structure": {"cell": {"a": 8.133, "c": 21.181}, "sites": [["Bi", "3a", 0, 0, 0], ["In", "3a", 0, 0, 0.3739], ["In", "9b", 0.1663, 0.8337, 0.8367], ["Sn", "3a", 0, 0, 0.6357], ["Se", "3a", 0, 0, 0.2418], ["Se", "3a", 0, 0, 0.772], ["Se", "9b", 0.1588, 0.8412, 0.0931], ["Se", "9b", 0.1751, 0.8249, 0.5774]], "relaxed_in": "r²SCAN+rVV10", "starting_structure": "a calculated one from the Alexandria database"}, "values": {"unscreened_plasma_energy_of_free_electrons_eV": 2.41, "least_unscreened_plasma_energy_over_polarisations_eV": 2.18, "polarisation_of_plasmon_and_onset": "along c", "lowest_plasmon_eV": 14.78, "interband_onset_eV": null, "reflectance_percent": {"450 nm": 35, "550 nm": 30, "633 nm": 25, "650 nm": 25}, "permittivity_at_633_nm": {"ε1": 8.5, "ε2": 2.7}, "dip_in_reflectance": {"wavelength_nm": 690, "reflectance_percent": 24}, "interband_ε2": {"0.5 eV": 1.9, "0.75 eV": 4.8, "1 eV": 2.8, "1.25 eV": 5.2, "1.5 eV": 4.5, "2 eV": 2.7, "3 eV": 9.7, "5 eV": 8.9}, "colour_CIELAB": {"L*": 61, "a*": -2, "b*": -8, "C*": 8}, "sunlight_absorbed_by_an_opaque_piece_percent": 70, "daylight_through_a_10_nm_film_percent": 59, "width_of_hyperbolic_range_eV": 0.0, "absorption_of_a_small_sphere_in_water_um2_per_um3": {"400 to 700 nm": 6.0, "700 to 1350 nm": 5.0}, "mean_interband_ε2_from_800_to_2500_nm": 3.9}, "ground_state": {"method": "r²SCAN+rVV10", "program": "dft", "energy_above_hull_meV_per_atom": 93, "magnetic_order": "none"}, "notes_on_the_results": {"notes": ["The free electrons' plasma energy is 2.41 eV (2.2 across c and 2.8 along c). The plasmon is given for light polarised along c, where the crystal conducts best. That polarisation's ε₁ first rises through zero at 0.68 eV, but with an ε₂ of 6.1 that is too damped to count as a plasmon. The lowest zero that is sharp, or has little loss, is the plasmon at 14.78 eV.", "Up to 8 eV, the mean ε₂ of the transitions between bands has local peaks of 5.8 at 0.8 eV, 5.1 at 1.4 eV and 15 at 3.9 eV. For light polarised along c, the ε₂ of the transitions between bands is already over 1 at 0.3 eV, the lowest energy that is looked at, so no onset is given. A clear window, in which it stays under 1 just above the plasmon, is looked for only where the plasmon lies under 5 eV.", "At 633 nm, depending on the polarisation, it reflects 26% across c and 24% along c, a contrast of 2 points.", "Between 0.5 and 5 eV, a small sphere of it in water absorbs with its most prominent peak at 0.56 eV, where its cross-section for each volume is 11 μm² per μm³ and ε is −2.3 + 3.9i for the polarisation that absorbs most. By 5 eV that cross-section has risen further, to 51. The sphere's plasmon needs ε₁ near −3.5 and a small ε₂.", "From 4.16 eV to 5.36 eV, ε₁ is negative for one polarisation and positive for another, and that is the widest of several such stretches. But to count as hyperbolic it has to be larger in size than ε₂ in both, and no such range is 0.05 eV wide. Within that stretch it comes nearest at 4.40 eV, where ε is 2.6 + 10i across c and −2.3 + 13i along c."]}, "run_times": {"this_property": ["r²SCAN+rVV10 single point with independent-particle optics (14 atoms, 162 k-points, 81-point k-mesh for the optics, 217 bands, k·p interpolation between the k-points): 89 s on 16 vCPUs (Intel Xeon)."]}}